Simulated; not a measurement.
{"formula": "Pd4ZnAl3", "space_group": "R-3m", "property": "electric field gradients and quadrupole couplings", "method": {"name": "r²SCAN", "program": "dft", "known_error": "In our tests on 74 crystals, 83 quadrupole couplings of various elements lay typically 10% from the measured ones, and within 25% four times in five, though small ones can be far off."}, "notes": ["The gradients are for atoms at rest. Vzz is the tensor's principal value of largest size. A coupling is the size of eQVzz/h, for the isotope's tabulated quadrupole moment Q (Stone, IAEA, INDC(NDS)-0833, 2021). A site's number counts its element's sites in the structure's order."], "caution": "Some of these results are doubtful; see the notes after them.", "structure": {"cell": {"a": 4.308, "c": 21.115}, "sites": [["Pd", "6c", 0, 0, 0.1266], ["Pd", "6c", 0, 0, 0.3766], ["Zn", "3a", 0, 0, 0], ["Al", "3b", 0, 0, 0.5], ["Al", "6c", 0, 0, 0.251]], "relaxed_in": "r²SCAN", "starting_structure": "a calculated one from the Alexandria database"}, "values": {"sites": {"Pd1": {"Vzz_1e21_V_per_m2": null}, "Pd2": {"Vzz_1e21_V_per_m2": null}, "Zn": {"Vzz_1e21_V_per_m2": 0.2, "asymmetry": 0.0, "isotope": "67Zn", "quadrupole_coupling_size_MHz": 0.59, "highest_NQR_line_MHz": 0.177}, "Al1": {"Vzz_1e21_V_per_m2": -0.1, "asymmetry": 0.0, "Vzz_axis": "along c (towards a neighbouring Pd)", "isotope": "27Al", "quadrupole_coupling_size_MHz": 0.368, "highest_NQR_line_MHz": 0.11}, "Al2": {"Vzz_1e21_V_per_m2": 0.02}}}, "ground_state": {"method": "r²SCAN", "program": "dft", "energy_above_hull_meV_per_atom": 21, "magnetic_order": "none"}, "notes_on_the_results": {"notes": ["In 10²¹ V/m², Vzz comes out as −0.22 (asymmetry 0.00) at Pd1 and +0.3 (asymmetry 0.00) at Pd2. That isn't given as a value, since it changes much with the k-points.", "At Al1, a coarser mesh of k-points changes the gradient by 15%.", "By Löwdin's projections, Al1's p orbital along the axis of Vzz holds 0.77 electrons, and the two across it 0.77 each on average; Al2's p orbital along the axis of Vzz holds 0.82 electrons, and the two across it 0.82 each on average. These counts move charge from anions to cations, so they compare only between sites with like neighbours, and to about 0.03 electron. In our tests an imbalance of under 0.2 electron followed the gradient poorly.", "At Zn, a coarser mesh of k-points may change the gradient by up to a quarter, or by 0.04 × 10²¹ V/m² where it is small.", "At Al2 the asymmetry comes out as 0.00, with Vzz along c (towards a neighbouring Pd), and 27Al's coupling and highest NQR line as 0.061 and 0.018 MHz. Only Vzz is given as a value, and it shows only that the gradient is near zero, since in a metal so small a one may be mostly the k-mesh's noise."]}, "run_times": {"this_property": ["r²SCAN single point with electric field gradients (8 atoms, 4,000 k-points): 16 s on 16 vCPUs (AMD EPYC).", "r²SCAN single point with electric field gradients (8 atoms, 1,728 k-points): 23 s on 4 vCPUs (AMD EPYC).", "r²SCAN single point (8 atoms, 864 k-points): 18 s on 4 vCPUs (AMD EPYC).", "Together these used 7.0 vCPU-minutes."]}}